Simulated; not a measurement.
{"formula": "MgAl2O4", "space_group": "Fd-3m", "property": "an insulator's quasiparticle gap, as photoemission measures it", "method": {"name": "G₀W₀, starting from the crystal as relaxed in r²SCAN", "program": "dft", "settings": {"start": "r²SCAN"}, "as_run": ["G₀W₀ from r²SCAN, by the DFT code, on the structure that r²SCAN relaxed in the DFT code, with the screening's full dependence on frequency and without spin–orbit coupling or phonons."], "by_quantity": ["band gap, least direct gap: G₀W₀ from r²SCAN"], "in_general": "One step of many-body perturbation theory corrects a starting functional's band edges for screened exchange and correlation. Excitons, phonons and spin–orbit coupling, which usually lower absorption edges, are left out. Started from r²SCAN it averaged 0.1 eV above 24 simple solids' measured gaps, and started from HSE06 0.3, scattering by 0.2. From r²SCAN, shallow filled d levels left gaps too narrow, by 1.4 eV in CuCl and 0.5 in ZnO, probably partly because our basis is incomplete. The DFT code calculates the quasiparticle levels. Our own scripts extrapolate them in plane waves and k-points, interpolate the corrections onto the crystal's denser bands, and for heavy atoms may estimate spin–orbit coupling from its effect in r²SCAN."}, "notes": ["G₀W₀ from r²SCAN, by the DFT code, on the structure that r²SCAN relaxed in the DFT code, with the screening's full dependence on frequency and without spin–orbit coupling or phonons."], "values": {"band_gap_by_G₀W₀_from_r²SCAN_in_eV": 8.74, "least_direct_gap_by_G₀W₀_from_r²SCAN_in_eV": 8.74, "excess_of_the_least_direct_gap_over_the_band_gap_by_G₀W₀_from_r²SCAN_in_eV": 0}, "structure": {"origin_choice": 2, "cell": {"a": 8.084}, "sites": [["Mg", "8a", 0.125, 0.125, 0.125], ["Al", "16d", 0.5, 0.5, 0.5], ["O", "32e", 0.2636, 0.2636, 0.2636]], "relaxed_in": "r²SCAN", "starting_structure": "a measured one from the Crystallography Open Database"}, "notes_on_the_results": {"notes": ["Band gap by G₀W₀: 8.74 eV, direct, at Γ. Other k-points, in another valley or along a flat band, lie so near an edge in energy that whether the gap is direct is too close to tell. Taken at face value, the valence band is about as high at a point near k = (0.24, 0.24, 0.05) as at Γ. In r²SCAN the valence-band top is at a point near k = (0.24, 0.24, 0.05), where G₀W₀'s band is too near its own top to tell which is higher. Here k is in the reciprocal axes of the conventional cell.", "In r²SCAN, G₀W₀'s two edge states lie 6.21 eV apart. With bare exact exchange in place of r²SCAN's exchange and correlation they would lie 15.8 eV apart, so screening takes back 7.1 eV. The quasiparticles' weights Z are 0.82 at the top and 0.87 at the bottom.", "Convergence: 64 k-points, with the screening and the empty bands cut off at 100 eV, give an unconverged 8.20 eV. Extrapolating the mesh, from 16 and 64 points, changes that by −0.01 eV. Extrapolating the basis, by runs with harder PAW files and cutoffs of up to 400 eV on a coarser mesh, and by a remainder that is fitted to higher cutoffs in small cells, changes it by +0.56 eV. The numerical error is about ±0.07 eV, mostly from the basis."], "on_the_method": {"caveats": ["The numerical error is about ±0.07 eV, mostly from the basis."], "uncertainty_of_the_calculation": {"band gap": "0.07 eV"}}}, "run_times": {"this_calculation": ["G₀W₀@r²SCAN quasiparticle energies with their ground state, 5 runs (14 atoms): from 8 s (4 k-points, 340 bands, 100 eV screening cutoff) to 2.0 min (4 k-points, 1,313 bands, 260 eV screening cutoff) on 4 vCPUs (Intel Xeon), summing to 4.2 min.", "G₀W₀@r²SCAN quasiparticle energies with their ground state (14 atoms, 4 k-points, 2,455 bands, 400 eV screening cutoff): 3.4 min on 16 vCPUs (Intel Xeon).", "r²SCAN single point with band energies (14 atoms, 4×4×4 k-mesh, bands at 4 k-points): 2 s on 4 vCPUs (Intel Xeon).", "Together these used 71 vCPU-minutes."]}}